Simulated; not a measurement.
{"formula": "Ta5Nb5W2", "space_group": "C2/m", "property": "orbital make-up of the electronic states", "method": {"name": "r²SCAN, with Löwdin's projections of the states", "program": "our DFT code", "known_error": "In our tests on 61 crystals, our DFT code and VASP agreed within 0.05 eV on a centre and 1 point on a share nine times in ten, but another choice of orbitals often changes a share by 10 to 60% of itself, and typically moves a centre by 0.1 eV, or by 0.3 for an early metal's d and 0.7 for a metal's p."}, "notes": ["Our DFT code projects the states on free atoms' orbitals, made orthogonal by Löwdin's method, and our own script averages over energy, so counts and shares are approximate.", "A shell's centre is the mean energy of the middle 80% of its filled states, over all its element's atoms, and its marks are the means around their 10% and 90% points. Its count includes its share of the bonds, so a formally empty shell has one too.", "Energies are from the Fermi level, and states are counted down to −17 eV. A shell may have gaps between its marks, so its centre is a mean and needn't be a level. Weight in a distant band can pull a mark far out, and the centre too.", "Densities of states are of both spins, and are converged to about 5%, except beside narrow peaks and in dips. Those at the Fermi level are averaged over about 0.1 eV, so beside a steep edge they take in its tail.", "The rest of the states lies in shells that aren't named, such as most elements' outer s, or in no orbital, as between the atoms. Most metals' empty p shells aren't projected on, so their neighbours' counts and shares take in part of that weight.", "These states are calculated without spin–orbit coupling, which would split Ta 5d and W 5d."], "structure": {"cell": {"a": 9.842, "b": 4.637, "c": 9.813, "beta": 109.37}, "sites": [["Ta", "2a", 0, 0, 0], ["Ta", "4i", 0.162, 0, 0.5037], ["Ta", "4i", 0.2545, 0, 0.254], ["Nb", "2d", 0, 0.5, 0.5], ["Nb", "4i", 0.3276, 0, 0.9942], ["Nb", "4i", 0.4219, 0, 0.7507], ["W", "4i", 0.0821, 0, 0.751]], "relaxed_in": "r²SCAN", "starting_structure": "a calculated one from the Alexandria database"}, "values": {"filled_shells": {"Ta 5d": {"electrons_per_atom": 3.9, "centre_eV": -1.81, "lower_mark_eV": -3.7, "upper_mark_eV": -0.3}, "Nb 4d": {"electrons_per_atom": 4.3, "centre_eV": -1.78, "lower_mark_eV": -3.8, "upper_mark_eV": -0.3}, "W 5d": {"electrons_per_atom": 5.0, "centre_eV": -1.9, "lower_mark_eV": -3.6, "upper_mark_eV": -0.5}}, "states_at_the_fermi_level_per_eV_per_atom": 1.07, "mean_states_per_eV_per_atom_in_ranges_from_the_fermi_level": {"−1.5 to 0 eV": 1.37, "−0.3 to 0 eV": 1.29, "0 to 0.3 eV": 0.91, "0 to 1.5 eV": 0.53}, "shares_at_the_fermi_level_percent": {"Nb 4d": 38, "Ta 5d": 36, "W 5d": 11, "the rest": 15}, "states_at_the_fermi_level_per_eV_per_atom_of_its_element": {"Ta 5d": 0.93, "Nb 4d": 0.99, "W 5d": 0.71}}, "ground_state": {"method": "r²SCAN", "program": "our DFT code", "energy_above_hull_meV_per_atom": 8, "magnetic_order": "none"}, "notes_on_the_results": {"notes": ["Within 1.5 eV of the Fermi level the density of states, per eV and atom and averaged over about 0.1 eV, is highest (1.60) at −0.40 eV. It stays above half of that from −1.98 to +0.33 eV, which reaches beyond those 1.5 eV. Within 1.5 eV of the Fermi level it is lowest (0.34) at +1.05 eV."]}, "run_times": {"this_property": ["Our DFT code, r²SCAN single point with density of states (12 atoms, 9×9×9 k-mesh, 16×16×16 k-mesh for the density of states): 2.0 min on 16 vCPUs (AMD EPYC)."]}}